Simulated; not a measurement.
{"formula": "LaRu2Sb2", "space_group": "P4/nmm", "property": "electric field gradients and quadrupole couplings", "method": {"name": "r²SCAN", "program": "dft", "known_error": "In our tests on 74 crystals, 83 quadrupole couplings of various elements lay typically 10% from the measured ones, and within 25% four times in five, though small ones can be far off."}, "notes": ["The gradients are for atoms at rest. Vzz is the tensor's principal value of largest size. A coupling is the size of eQVzz/h, for the isotope's tabulated quadrupole moment Q (Stone, IAEA, INDC(NDS)-0833, 2021). A site's number counts its element's sites in the structure's order.", "Spin–orbit coupling is left out, which can move the gradients at and beside Sb. In our tests it moved some heavy elements' by next to nothing, and Bi's in Bi₂Se₃ by over half."], "caution": "Some of these results are doubtful; see the notes after them.", "values": {"sites": {"La": {"Vzz_1e21_V_per_m2": 2.07, "asymmetry": 0.0, "isotope": "139La", "quadrupole_coupling_size_MHz": 10.3, "highest_NQR_line_MHz": 2.21}, "Ru1": {"Vzz_1e21_V_per_m2": 0.29, "asymmetry": 0.0, "isotope": "101Ru", "quadrupole_coupling_size_MHz": 3.25, "highest_NQR_line_MHz": 0.975}, "Ru2": {"Vzz_1e21_V_per_m2": -2.88, "asymmetry": 0.0, "isotope": "101Ru", "quadrupole_coupling_size_MHz": 32.0, "highest_NQR_line_MHz": 9.61}, "Sb1": {"Vzz_1e21_V_per_m2": -11.7, "asymmetry": 0.0, "Vzz_axis": "along c", "isotope": "121Sb", "quadrupole_coupling_size_MHz": 153, "highest_NQR_line_MHz": 46.0}, "Sb2": {"Vzz_1e21_V_per_m2": -7.6, "asymmetry": 0.0, "Vzz_axis": "along c (towards a neighbouring Ru)", "isotope": "121Sb", "quadrupole_coupling_size_MHz": 99.7, "highest_NQR_line_MHz": 29.9}}}, "structure": {"origin_choice": 2, "cell": {"a": 4.569, "c": 10.368}, "sites": [["La", "2c", 0.25, 0.25, 0.2491], ["Ru", "2a", 0.75, 0.25, 0], ["Ru", "2c", 0.25, 0.25, 0.624], ["Sb", "2b", 0.75, 0.25, 0.5], ["Sb", "2c", 0.25, 0.25, 0.8732]], "relaxed_in": "r²SCAN", "starting_structure": "a calculated one from the Open Quantum Materials Database"}, "ground_state": {"method": "r²SCAN", "program": "dft", "energy_above_hull_meV_per_atom": 93, "magnetic_order": "none"}, "notes_on_the_results": {"notes": ["By Löwdin's projections, Sb1's p orbital along the axis of Vzz holds 1.20 electrons, and the two across it 1.05 each on average; Sb2's p orbital along the axis of Vzz holds 1.15 electrons, and the two across it 1.11 each on average. These counts move charge from anions to cations, so they compare only between sites with like neighbours, and to about 0.03 electron. In our tests an imbalance of under 0.2 electron followed the gradient poorly.", "At La, Ru1 and Ru2, a coarser mesh of k-points may change the gradient by up to a quarter, or by 0.04 × 10²¹ V/m² where it is small."]}, "run_times": {"this_property": ["r²SCAN single point with electric field gradients (10 atoms, 1,800 k-points): 20 s on 16 vCPUs (AMD EPYC).", "r²SCAN single point with electric field gradients (10 atoms, 864 k-points): 35 s on 4 vCPUs (AMD EPYC).", "r²SCAN single point (10 atoms, 432 k-points): 33 s on 4 vCPUs (AMD EPYC).", "Together these used 9.9 vCPU-minutes."]}}